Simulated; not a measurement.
{"formula": "HfRh2Ir", "space_group": "P4/mmm", "property": "orbital make-up of the electronic states", "method": {"name": "r²SCAN, with Löwdin's projections of the states", "program": "our DFT code", "known_error": "In our tests on 61 crystals, our DFT code and VASP agreed within 0.05 eV on a centre and 1 point on a share nine times in ten, but another choice of orbitals often changes a share by 10 to 60% of itself, and typically moves a centre by 0.1 eV, or by 0.3 for an early metal's d and 0.7 for a metal's p."}, "notes": ["Our DFT code projects the states on free atoms' orbitals, made orthogonal by Löwdin's method, and our own script averages over energy, so counts and shares are approximate.", "A shell's centre is the mean energy of the middle 80% of its filled states, over all its element's atoms, and its marks are the means around their 10% and 90% points. Its count includes its share of the bonds, so a formally empty shell has one too.", "Energies are from the Fermi level, and states are counted down to −12 eV, or −17 for Hf 5d. A shell may have gaps between its marks, so its centre is a mean and needn't be a level. Weight in a distant band can pull a mark far out, and the centre too.", "Densities of states are of both spins, and are converged to about 5%, except beside narrow peaks and in dips. Those at the Fermi level are averaged over about 0.1 eV, so beside a steep edge they take in its tail.", "The rest of the states lies in shells that aren't named, such as most elements' outer s, or in no orbital, as between the atoms. Most metals' empty p shells aren't projected on, so their neighbours' counts and shares take in part of that weight.", "These states are calculated without spin–orbit coupling, which would split Hf 5d and Ir 5d."], "values": {"filled_shells": {"Hf 5d": {"electrons_per_atom": 2.9, "centre_eV": -3.02, "lower_mark_eV": -5.3, "upper_mark_eV": -0.6}, "Rh 4d": {"electrons_per_atom": 8.2, "centre_eV": -2.69, "lower_mark_eV": -4.9, "upper_mark_eV": -0.8}, "Ir 5d": {"electrons_per_atom": 7.9, "centre_eV": -2.87, "lower_mark_eV": -5.0, "upper_mark_eV": -0.7}}, "states_at_the_fermi_level_per_eV_per_atom": 0.73, "mean_states_per_eV_per_atom_in_ranges_from_the_fermi_level": {"−1.5 to 0 eV": 1.22, "−0.3 to 0 eV": 1.04, "0 to 0.3 eV": 0.6, "0 to 1.5 eV": 0.48}, "shares_at_the_fermi_level_percent": {"Rh 4d": 43, "Ir 5d": 26, "Hf 5d": 15, "the rest": 17}, "states_at_the_fermi_level_per_eV_per_atom_of_its_element": {"Hf 5d": 0.44, "Rh 4d": 0.62, "Ir 5d": 0.74}}, "structure": {"cell": {"a": 3.924, "c": 3.927}, "sites": [["Hf", "1a", 0, 0, 0], ["Rh", "2e", 0, 0.5, 0.5], ["Ir", "1c", 0.5, 0.5, 0]], "relaxed_in": "r²SCAN", "starting_structure": "a calculated one from the Alexandria database"}, "ground_state": {"method": "r²SCAN", "program": "our DFT code", "energy_above_hull_meV_per_atom": 1, "magnetic_order": "none"}, "notes_on_the_results": {"notes": ["Within 1.5 eV of the Fermi level the density of states, per eV and atom and averaged over about 0.1 eV, is highest (1.83) at −1.10 eV. Within 1.5 eV of the Fermi level it is lowest (0.12) at the upper end of that range."]}, "run_times": {"this_property": ["Our DFT code, r²SCAN single point with density of states (4 atoms, 9×9×9 k-mesh, 17×17×17 k-mesh for the density of states): 25 s on 4 vCPUs (AMD EPYC)."]}}